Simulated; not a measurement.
{"formula": "Ca2ScMoO6", "space_group": "P2_1/c", "property": "refractive index and optical absorption", "method": {"name": "r²SCAN+U by independent particles, moved to HSE06's gap, without excitons, local fields, phonons or spin–orbit coupling", "program": "dft", "known_error": "We have no test on magnets, and in our tests on 54 other crystals with direct gaps over 1.2 eV, it missed the refractive index measured below the gap by 3% on average."}, "notes": ["Those differ slightly, which adds to the error of any difference between the runs, and can by itself fail a check.", "In a magnet one shift for all transitions is crude, and those within an ion's own shell, which colour many such crystals, are missing.", "The onsets share the error of HSE06's gap. In our one test on a magnet of a 4d or 5d metal HSE06's gap was about 2 eV wider than the measured one, and in 44 magnetic insulators of 3d metals it missed by 0.7 eV on average.", "Coordinates of k are in the reciprocal axes of the conventional cell.", "The remaining notes are on the crystal's structure and ground state.", "The gap in r²SCAN+U may be too narrow, but a U on Mo or W can also open a gap in a crystal that is really a metal.", "r²SCAN+U can choose the wrong magnetic order, or give one to a crystal that really has none.", "A U can give moments to a compound with one d electron that really has none, as it does the metal SrVO₃, and VO₂, whose ions really pair."], "caution": "Some of these results are doubtful; see the notes after them.", "values": {"refractive_index_at_long_wavelengths": 2.25, "electronic_permittivity": 5.05, "refractive_index_at_589_nm": 2.03, "refractive_index_at_589_nm_by_polarisation": {"at 57° from c": 1.99, "along b": 2.04, "at 22° from a": 2.09}, "birefringence_at_long_wavelengths": 0.061, "birefringence_at_589_nm": 0.107, "abbe_number": null, "onset_of_direct_absorption_at_1_per_μm_eV": 1.78, "onset_above_band_gap_eV": 0.62, "onset_of_direct_absorption_at_10_per_μm_eV": 1.98, "direct_absorption_at_589_nm_per_μm": 15, "efficiency_of_an_ideal_solar_cell_0.5_μm_thick_by_direct_absorption_percent": 11.5}, "structure": {"cell": {"a": 5.444, "b": 5.632, "c": 9.607, "beta": 125.09}, "sites": [["Ca", "4e", 0.2431, 0.0535, 0.7518], ["Sc", "2a", 0, 0, 0], ["Mo", "2d", 0.5, 0, 0.5], ["O", "4e", 0.1685, 0.1877, 0.455], ["O", "4e", 0.2554, 0.7047, 0.4485], ["O", "4e", 0.3497, 0.0333, 0.2554]], "relaxed_in": "r²SCAN+U (U = 2.7 eV on Mo)", "starting_structure": "a calculated one from the Alexandria database"}, "ground_state": {"method": "r²SCAN+U", "program": "dft", "energy_above_hull_meV_per_atom": 0, "magnetic_order": "ferromagnetic", "kind_of_order_is_decided_in_this_method": false}, "notes_on_the_results": {"notes": ["Every transition is moved up by 0.43 eV, which makes the least direct gap 1.43 eV, as in HSE06. The band gap in HSE06 is 1.16 eV, and without phonons nothing is absorbed between the two.", "The transition across r²SCAN+U's least direct gap, at a point near k = (0.05, 0, 0.37), is forbidden or nearly so: its Kane energy 2|p|²/m is under 0.01 eV. The first transition at that point whose mean Kane energy is 1 eV or more lies 2.22 eV higher.", "Direct absorption that is under 1 per μm, but can still matter in a thick piece, begins at the least direct gap of 1.43 eV.", "The polarisations' onsets lie close together: their spread, from where one reaches 1 per μm to where all do, is 0.05 eV.", "Up to 8 eV, the mean ε₂, smoothed, has peaks of 2.6 at 2.1 eV, 5.1 at 4.8 eV and 4.3 at 6.9 eV.", "Light of 589 nm lies above the direct gap, so the index there is the real part of a complex one, which we haven't tested and which can change fast with the wavelength. The mean index doesn't rise from 656 nm to 486, where it is 2.68 and 2.18, so it has no Abbe number.", "Sunlight (AM1.5G) offers 41.9 mA/cm² above the band gap of 1.16 eV, of which a film 500 nm thick on a mirror, with no reflection at its front, absorbs 14.8 by direct transitions. With only the radiative loss of a perfect absorber with that gap, a film's efficiency would be 11.5%.", "HSE06 can hold up moments and open a false gap in a compound of a 4d or 5d metal that is really a metal, as many ruthenates and molybdates are.", "The remaining notes are on the crystal's structure and ground state.", "The magnetic order is undecided, since the lowest states are too close to rank with confidence.", "The gap depends on the order: in r²SCAN+U and on the same k-points, another state, with opposed spins and no net moment, has a gap that is 0.37 eV wider."]}, "run_times": {"this_property": ["HSE06 single point with band energies (20 atoms, 36 k-points, bands at 6 k-points, spin-polarised): 80 s on 16 vCPUs (AMD EPYC).", "PBEsol+U single point, 2 runs (20 atoms, 12 k-points, spin-polarised): 11 s each on 4 vCPUs (AMD EPYC).", "PBEsol+U search for the lowest filling of the orbitals (20 atoms, 12 k-points, spin-polarised, light settings): 2.4 min on 4 vCPUs (AMD EPYC).", "HSE06 single point with band energies (20 atoms, 36 k-points, bands at 6 k-points, spin-polarised): 5.2 min on 16 vCPUs (AMD EPYC).", "r²SCAN+U single point with independent-particle optics, 2 runs (20 atoms, 160 k-points, spin-polarised): 86 s (1 k-point for the optics, 66 empty bands) and 18 min (95 empty bands) on 16 vCPUs (AMD EPYC).", "Together these used 7.2 vCPU-hours."]}}